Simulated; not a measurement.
{"formula": "Ag2Sn", "space_group": "I4/mmm", "property": "plasma frequency and Fermi velocity", "method": {"name": "r²SCAN", "program": "The DFT code and BoltzTraP2 26.3.1", "known_error": "In our tests on 28 metals, its plasma frequencies missed the measured ones by 13% in the median and were mostly too high, most of all in the magnets Fe and FeSn, at 1.7 and 2.6 times the measured."}, "notes": ["BoltzTraP2 interpolated the bands from 728 irreducible k-points. The sums over the Fermi surface are at 300 K, without spin–orbit coupling. The plasma frequency is Drude's, unscreened. All electrons are taken to have one mean free path λ, which isn't calculated. Correlations that make electrons heavier are left out.", "The remaining notes are on the crystal's structure and ground state.", "r²SCAN puts grey tin, the reference for Sn, about 0.1 eV per atom too far below white tin, the metal (against the real difference in Mehl et al., arXiv:2010.07168). So a metal's formation energy can be about 0.1 eV too high for each Sn atom, as our fit to measured intermetallics also finds, with a wide scatter. That changes its energy above the hull only where elemental Sn is a competing phase."], "structure": {"cell": {"a": 3.693, "c": 8.771}, "sites": [["Ag", "4e", 0, 0, 0.3297], ["Sn", "2a", 0, 0, 0]], "relaxed_in": "r²SCAN", "starting_structure": "a calculated one from the Alexandria database"}, "values": {"plasma_frequency_eV": 7.57, "rms_fermi_velocity_1e5_m_per_s": 11.9, "resistivity_times_mean_free_path_1e-16_ohm_m2": 10.7, "lowest_plasma_frequency_eV": 6.29, "highest_plasma_frequency_eV": 8.13, "resistivity_times_mean_free_path_along_best_axis_1e-16_ohm_m2": 9.41, "resistivity_times_mean_free_path_along_worst_axis_1e-16_ohm_m2": 14.7}, "ground_state": {"method": "r²SCAN", "program": "dft", "energy_above_hull_meV_per_atom": 83, "magnetic_order": "none"}, "notes_on_the_results": {"notes": ["The plasma frequency is 8.13 eV in the ab plane and 6.29 along c, with a root mean square of 7.57. On their own k-mesh, these sums have 0.31 states per eV and atom at the Fermi level.", "The resistivity times λ is 9.41 × 10⁻¹⁶ Ω m² in the ab plane and 14.7 along c, with a harmonic mean of 10.7."]}, "run_times": {"this_property": ["r²SCAN single point with band energies, 5 runs (3 atoms, 864 k-points): from 7 s (bands at 117 k-points) to 12 s (bands at 728 k-points) on 4 vCPUs (AMD EPYC), summing to 48 s.", "BoltzTraP2, band interpolation and Boltzmann transport, 3 runs (3 atoms): from 6 s (3 bands, 117 irreducible k-points) to 12 s (4 bands, 728 irreducible k-points) on 4 vCPUs (AMD EPYC), summing to 26 s.", "Together these used 4.9 vCPU-minutes."]}}